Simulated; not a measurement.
{"formula": "CrMn2Fe5", "space_group": "I4/mmm", "property": "magnetic moments under pressure", "method": {"name": "r²SCAN, from cells of slightly less and more volume with the shape and atoms relaxed, at 0 K", "program": "dft", "known_error": "In our tests of r²SCAN on three strongly magnetic metals, the net moment's fall with pressure was within 12% of the measured one in two of them, but three times too small in YFe₂, and in 29 crystals whose d ln m/d ln V was 1 or more, another meta-GGA found no magnetic order in half, and typically differed by a factor of two in the rest."}, "notes": ["The remaining notes are on the crystal's structure and ground state.", "r²SCAN puts the magnetic metals Cr, Fe and Co too low in energy beside many of their compounds, so one that has been made can seem unstable, most of all where that element is among its competing phases.", "r²SCAN can give a metal moments that are too large, or that the real one lacks, and can choose the wrong order."], "caution": "Some of these results are doubtful; see the notes after them.", "values": {"log_moment_slope_with_log_volume": null, "hydrostatic_bulk_modulus_GPa": null}, "structure": {"cell": {"a": 5.891, "c": 5.68}, "sites": [["Cr", "2a", 0, 0, 0], ["Mn", "4c", 0, 0.5, 0], ["Fe", "2b", 0, 0, 0.5], ["Fe", "8f", 0.25, 0.25, 0.25]], "relaxed_in": "r²SCAN", "starting_structure": "a calculated one from the Alexandria database"}, "ground_state": {"method": "r²SCAN", "program": "dft", "energy_above_hull_meV_per_atom": 163, "magnetic_order": "ferrimagnetic"}, "notes_on_the_results": {"notes": ["Under pressure the cell's shape doesn't follow smoothly, so the numbers that follow may be far off, and don't count as results. With 2% less and more volume (steps of 0.02 in ln V), and the shape and atoms relaxed, in the same magnetic order, the pressure changes by +2.53 and −2.22 GPa, which is a bulk modulus of 119 GPa. Each 1% of volume changes a by 0.38% and c by 0.24%. The integral of the spin density's size, which is 2.99 μB per atom, changes by −1.93% when squeezed and by +1.94% when stretched, so d ln m/d ln V is 0.97. The net moment changes by −0.238 and +0.261 μB per formula unit.", "Its elastic constants didn't settle whether the structure is mechanically stable, and these results are for it with its symmetry kept."]}, "run_times": {"this_property": ["r²SCAN relaxation in a fixed cell, 7 runs (8 atoms, 864 k-points, spin-polarised, 1 step): 5 to 20 s each on 16 vCPUs, summing to 95 s."]}}